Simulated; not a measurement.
{"formula": "Na3PuSb2Se6", "space_group": "C2/m", "property": "refractive index and optical absorption", "method": {"name": "r²SCAN+rVV10 by independent particles, moved to HSE06's gap, without excitons, local fields, phonons or spin–orbit coupling", "program": "dft", "known_error": "We have no test on magnets, and in our tests on 54 other crystals with direct gaps over 1.2 eV, it missed the refractive index measured below the gap by 3% on average."}, "notes": ["Spin–orbit coupling, which is left out, splits a partly filled f shell, and may change the gap and this spectrum markedly.", "The onsets share the error of HSE06's gap. We have no test on such magnets, and in our tests on four magnetic dioxides of actinides HSE06 missed the measured gap by 0.3 eV on average.", "The remaining notes are on the crystal's structure and ground state.", "A partly filled 5f shell has several states in r²SCAN, and a calculation can end in one that is up to 0.1 eV per atom above the lowest, with another gap and another ranking of the magnetic orders.", "r²SCAN puts the filled 5f levels of plutonium too high and the empty ones too low, so the real gap may be much wider than r²SCAN's.", "r²SCAN+rVV10 can choose the wrong magnetic order, or give one to a crystal that really has none."], "caution": "Some of these results are doubtful; see the notes after them.", "values": {"refractive_index_at_long_wavelengths": 2.83, "electronic_permittivity": 7.99, "refractive_index_at_589_nm": 3.13, "refractive_index_at_589_nm_by_polarisation": {"perpendicular to the ab plane": 2.87, "at 20° from a": 3.25, "at 20° from b": 3.26}, "birefringence_at_long_wavelengths": 0.268, "birefringence_at_589_nm": 0.398, "abbe_number": null, "onset_of_direct_absorption_at_1_per_μm_eV": 2.32, "onset_above_band_gap_eV": 0.35, "onset_of_direct_absorption_at_10_per_μm_eV": 3.06, "direct_absorption_at_589_nm_per_μm": 0, "efficiency_of_an_ideal_solar_cell_0.5_μm_thick_by_direct_absorption_percent": 11.4}, "structure": {"cell": {"a": 7.196, "b": 12.474, "c": 7.292, "beta": 109.16}, "sites": [["Na", "2a", 0, 0, 0], ["Na", "4g", 0, 0.3311, 0], ["Pu", "2d", 0, 0.5, 0.5], ["Sb", "4h", 0, 0.1666, 0.5], ["Se", "4i", 0.2416, 0, 0.7368], ["Se", "8j", 0.2473, 0.3308, 0.7357]], "relaxed_in": "r²SCAN+rVV10", "starting_structure": "a calculated one from the Alexandria database"}, "ground_state": {"method": "r²SCAN+rVV10", "program": "dft", "energy_above_hull_meV_per_atom": 15, "magnetic_order": "antiferromagnetic"}, "notes_on_the_results": {"notes": ["Every transition is moved up by 1.09 eV, which makes the least direct gap 2.13 eV, as in HSE06. The band gap in HSE06 is 1.97 eV, and without phonons nothing is absorbed between the two.", "The transition across r²SCAN+rVV10's least direct gap is forbidden or nearly so: its Kane energy 2|p|²/m is under 0.01 eV. The first transition at that point whose mean Kane energy is 1 eV or more lies 1.01 eV higher.", "Some polarisation reaches 1 per μm at 2.28 eV, and at 2.80 eV all of them do, a spread of 0.53 eV. The first polarisation lies at 17° from b and the last nearly perpendicular to the ab plane, 88° apart. In between, the strongest absorption falls back to 0.79 per μm, at 2.44 eV.", "Up to 9 eV, the mean ε₂, smoothed by 0.1 eV, has peaks of 20 at 4.8 eV and 5.6 at 8.4 eV.", "The mean index rises by 0.2894 from 656 to 486 nm, for an Abbe number of 7.4, which doesn't count, since the crystal absorbs at or near those wavelengths.", "Sunlight (AM1.5G) offers 15.3 mA/cm² above the band gap of 1.97 eV, of which a film 500 nm thick on a mirror, with no reflection at its front, absorbs 7.5 by direct transitions. With only the radiative loss of a perfect absorber with that gap, a film's efficiency would be 11.4%. That is as uncertain as the absorption near the edge.", "The shift exceeds the gap that it corrects, so the strength of the absorption near the edge is uncertain. Where that absorption is strong, the index is uncertain too, even at long wavelengths. In a magnet one shift for all transitions is crude, and those within an ion's own shell, which colour many such crystals, are missing. Its magnetic order, with its orbitals, has less symmetry than the given structure, and so adds to any difference between polarisations. Domains, or warmth, would average that part out. With Pu, spin–orbit coupling could lower the edge by anything from almost nothing to about 1.2 eV, and no value from this spectrum is corrected for that. If p, d or f levels of Pu and Sb form a band edge, spin–orbit coupling mixes them, which can brighten a weak or forbidden transition, though not one that parity forbids, and can shrink the spread between polarisations. r²SCAN+rVV10 misplaces the f levels of Pu, so the transitions from or to them are unreliable.", "The remaining notes are on the crystal's structure and ground state.", "The ground state's moments on plutonium are the spins alone, without the orbital moments that spin–orbit coupling brings. The real moments on plutonium, and their order, may be quite different, or they may vanish."]}, "run_times": {"this_property": ["HSE06 single point with band energies, 2 runs (24 atoms, 18 k-points, bands at 7 k-points, spin-polarised): 23 to 68 min each on 32 vCPUs (Intel Xeon).", "PBEsol+U single point, 2 runs (24 atoms, 4 k-points, spin-polarised): 40 to 64 s each on 4 vCPUs (Intel Xeon).", "PBEsol+U search for the lowest filling of the orbitals (24 atoms, 4 k-points, spin-polarised, light settings): 9.3 min on 4 vCPUs (Intel Xeon).", "r²SCAN+rVV10 single point with independent-particle optics, with its SCF unconverged, 2 runs (24 atoms, 96 k-points, spin-polarised): 9.7 min (1 k-point for the optics, 60 empty bands) and 13 min (136 empty bands) on 16 vCPUs (Intel Xeon).", "r²SCAN+rVV10 single point with independent-particle optics, 2 runs (24 atoms, 96 k-points, spin-polarised): 7.3 min (1 k-point for the optics, 60 empty bands) and 69 min (136 empty bands, k·p interpolation between the k-points) on 32 vCPUs.", "Together these used 96 vCPU-hours."]}}